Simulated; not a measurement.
{"formula": "C12H18Br6", "space_group": "P-1", "property": "relaxed structure and formation energy", "method": {"name": "r²SCAN+rVV10", "program": "dft", "known_error": "On molecular and organic crystals with hydrogen in our tests, none with a Hubbard U, it put 14 formation energies 0.1 eV per atom below their measured enthalpies, and made volumes 5% too small, on average. Its competing phases and elements may have used any of our builds. Put on one zero, their energies agreed within 0.13 meV per atom in nine of ten, but about one magnetic run in fifty ended in another state."}, "notes": ["The hull is built from a list of measured and predicted phases of these elements, in the same method. Most of those were relaxed by a learned potential and then loosely by DFT, which in a few left the potential's cell as it was.", "The formation energy leaves out zero-point energy, which matters with so much hydrogen.", "The cohesive energy is relative to free atoms, and not to free molecules.", "An organic compound can lie far above the hull and still keep, since its bonds change only over high barriers.", "The groups are judged by their atoms' distances, and leave out bonds to metals.", "A label such as C1 counts that element's sites, in the structure's order.", "The formation energy is relative to graphite, H₂ molecules and solid Br₂.", "Our list of phases has no other structure of this formula, so none was compared.", "In a crystal of molecules, the gap in r²SCAN+rVV10 was typically 35 to 45% narrower than by G₀W₀ in our tests."], "structure": {"cell": {"a": 9.049, "b": 10.493, "c": 10.688, "alpha": 116.58, "beta": 96.9, "gamma": 104.33}, "sites": [["C", "2i", 0.1213, 0.337, 0.3173], ["C", "2i", 0.1783, 0.4292, 0.244], ["C", "2i", 0.1806, 0.1037, 0.4193], ["C", "2i", 0.1899, 0.2669, 0.5148], ["C", "2i", 0.2222, 0.1202, 0.018], ["C", "2i", 0.2397, 0.3678, 0.4494], ["C", "2i", 0.264, 0.9575, 0.1299], ["C", "2i", 0.2898, 0.2754, 0.031], ["C", "2i", 0.3187, 0.4086, 0.1816], ["C", "2i", 0.3325, 0.0992, 0.1212], ["C", "2i", 0.3453, 0.0917, 0.407], ["C", "2i", 0.3447, 0.9602, 0.2644], ["H", "2i", 0.0164, 0.3602, 0.3491], ["H", "2i", 0.0815, 0.2151, 0.2411], ["H", "2i", 0.0789, 0.4059, 0.1587], ["H", "2i", 0.0981, 0.0564, 0.3137], ["H", "2i", 0.1056, 0.1065, 0.039], ["H", "2i", 0.1284, 0.0367, 0.467], ["H", "2i", 0.1388, 0.9346, 0.127], ["H", "2i", 0.2105, 0.5483, 0.3252], ["H", "2i", 0.2051, 0.0333, 0.9061], ["H", "2i", 0.2679, 0.3157, 0.6227], ["H", "2i", 0.2946, 0.8508, 0.2577], ["H", "2i", 0.3535, 0.3621, 0.4277], ["H", "2i", 0.361, 0.1942, 0.2312], ["H", "2i", 0.3973, 0.078, 0.4958], ["H", "2i", 0.4106, 0.4042, 0.2543], ["H", "2i", 0.3998, 0.2852, -0.0018], ["H", "2i", 0.4265, 0.1964, 0.4217], ["H", "2i", 0.4453, 0.1032, 0.0934], ["Br", "2i", 0.0203, 0.7358, 0.4487], ["Br", "2i", 0.146, 0.2828, 0.8811], ["Br", "2i", 0.2555, 0.7759, 0.9521], ["Br", "2i", 0.3013, 0.5837, 0.6022], ["Br", "2i", 0.4317, 0.5992, 0.1861], ["Br", "2i", 0.4294, 0.0189, 0.7286]], "relaxed_in": "r²SCAN+rVV10", "before_relaxation": {"source": "a measured one from the Crystallography Open Database", "space_group": "P-1", "cell": {"a": 9.218, "b": 10.664, "c": 10.807, "alpha": 116.81, "beta": 96.31, "gamma": 104.7}, "sites": [["C", "2i", 0.1214, 0.3341, 0.3186], ["C", "2i", 0.1755, 0.4198, 0.2442], ["C", "2i", 0.1842, 0.107, 0.4223], ["C", "2i", 0.1904, 0.2662, 0.514], ["C", "2i", 0.2291, 0.1175, 0.0215], ["C", "2i", 0.2374, 0.3656, 0.4492], ["C", "2i", 0.2658, 0.9596, 0.135], ["C", "2i", 0.292, 0.2702, 0.0343], ["C", "2i", 0.3175, 0.4033, 0.1823], ["C", "2i", 0.337, 0.0978, 0.1213], ["C", "2i", 0.3428, 0.0945, 0.4078], ["C", "2i", 0.3434, 0.9636, 0.2682], ["H", "2i", 0.0303, 0.3543, 0.3479], ["H", "2i", 0.0892, 0.2283, 0.2492], ["H", "2i", 0.0889, 0.3912, 0.1659], ["H", "2i", 0.1171, 0.0652, 0.3275], ["H", "2i", 0.1289, 0.105, 0.0433], ["H", "2i", 0.1387, 0.048, 0.4642], ["H", "2i", 0.1581, 0.9518, 0.138], ["H", "2i", 0.1991, 0.5251, 0.3116], ["H", "2i", 0.2139, 0.0407, 0.9233], ["H", "2i", 0.2665, 0.31, 0.6059], ["H", "2i", 0.2894, 0.8701, 0.2656], ["H", "2i", 0.3321, 0.3535, 0.4199], ["H", "2i", 0.3692, 0.186, 0.2157], ["H", "2i", 0.3892, 0.086, 0.4874], ["H", "2i", 0.3891, 0.3946, 0.2496], ["H", "2i", 0.3929, 0.2794, 0.0117], ["H", "2i", 0.4083, 0.1864, 0.4163], ["H", "2i", 0.4293, 0.0907, 0.0871], ["Br", "2i", 0.0155, 0.7376, 0.4472], ["Br", "2i", 0.153, 0.275, 0.8867], ["Br", "2i", 0.258, 0.7788, 0.9607], ["Br", "2i", 0.2923, 0.5777, 0.5988], ["Br", "2i", 0.4254, 0.5896, 0.1859], ["Br", "2i", 0.437, 0.0181, 0.7245]]}}, "values": {"formation_energy_eV_per_atom": -0.121, "energy_above_hull_meV_per_atom": 74, "cohesive_energy_eV_per_atom": 4.11, "band_gap_eV": 4.56, "gap_is_direct": false, "least_direct_gap_eV": 4.63, "density_g_per_cm3": 2.51, "volume_Å3_per_atom": 11.77, "magnetic_order": "none", "covalent_groups_of_non_metals_per_formula_unit": {"C12H18Br6": 1}, "dimensions_of_bonding": 0, "is_polar": false, "nearest_neighbours_Å": {"C–H": 1.09, "C–Br": 1.97}, "neighbours": {"C1, C2, C3, C5, C10 and C11": "2 H at 1.09 Å (105 to 107° apart) and 2 C at 1.51 to 1.54 Å (C–C–C 111 to 117°)", "C4, C6, C7, C8, C9 and C12": "1 H at 1.09 Å, 2 C at 1.51 to 1.53 Å (C–C–C 114 to 119°) and 1 Br at 1.97 to 1.99 Å", "H1, H2, H3, H4, H5, H6, H7, H8, H9, H10, H11, H12, H13, H14, H15, H16, H17 and H18": "1 C at 1.09 Å", "Br1, Br2, Br3, Br4, Br5 and Br6": "1 C at 1.97 to 1.99 Å"}, "lowest_mixture_of_other_formulas": [{"formula": "CH4", "space_group": "I-43m", "share_of_atoms": 0.417, "formation_energy_eV_per_atom": -0.258, "structure_is_from": "the Materials Project"}, {"formula": "HBr", "space_group": "Cmc2_1", "share_of_atoms": 0.333, "formation_energy_eV_per_atom": -0.264, "structure_is_from": "the Materials Project"}, {"formula": "C", "share_of_atoms": 0.25}], "energy_above_that_mixture_meV_per_atom": 74}, "measured": ["Measured at 294 K: a = 9.218 Å, b = 10.664 Å, c = 10.807 Å, α = 116.81°, β = 96.31° and γ = 104.70° (Acta Crystallographica E, 2007; COD 2214088). The relaxed volume is 4.3% smaller. In the measured cell, the relaxed fractional coordinates put every atom but H within 0.15 Å of its measured place, and every H within 0.24 Å. A measured place of H is often rough, above all where it was found with X-rays, which hardly see H and put it too near the atom that it is bonded to."], "notes_on_the_results": {"notes": ["DFT reaches this structure both by itself and after a learned potential has taken the relaxation's first steps. No distortion of lower symmetry was looked for, except any that an order of spins or orbitals brings, so the crystal may be unstable against one.", "The strongest bonds, judged by their lengths, form separate C₁₂H₁₈Br₆ groups, and the shortest contact between those is H–H at 2.28 Å. Between atoms other than H it is Br–Br at 3.50 Å.", "No moments survive from a start with parallel spins.", "The band gap is indirect, from a point near k = (0.13, 0.25, 0.08) to the zone-boundary point k = (0, 0.5, −0.5). The least direct gap lies at the zone-boundary point k = (0, 0.5, −0.5). Here k is in the reciprocal axes of the conventional cell."]}, "run_times": {"relaxation_and_ground_state": ["The learned potential PET-MAD, first guess at the structure, which DFT may not use (72 atoms): 56 s on 4 vCPUs (AMD EPYC).", "r²SCAN+rVV10 single point, 2 runs (72 atoms, 12 k-points, spin-polarised): 47 to 50 s each on 16 vCPUs (Intel Xeon).", "r²SCAN+rVV10 relaxation, 3 runs (72 atoms): from 36 s (8 k-points, 7 steps) to 56 s (12 k-points, 9 steps) on 16 vCPUs (Intel Xeon), summing to 2.4 min.", "r²SCAN+rVV10 single point with band energies, 2 runs (72 atoms, 12 k-points): 27 s (bands at 22 k-points) and 48 s (bands at 69 k-points) on 16 vCPUs (Intel Xeon).", "Together these used 88 vCPU-minutes."]}}